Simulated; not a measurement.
{"formula": "Sc4PdIn3", "space_group": "P4/mmm", "property": "relaxed structure and formation energy", "method": {"name": "r²SCAN", "program": "our DFT code", "known_error": "On alloys and other crystals with few anions or none in our tests, it missed measured formation enthalpies by 0.05 eV per atom and volumes by 1.5% on average. Its competing phases and elements may have used any of our builds. Put on one zero, their energies agreed within 0.13 meV per atom in nine of ten, but about one magnetic run in fifty ended in another state."}, "notes": ["A learned potential took the relaxation's first steps, and DFT finished it. No distortion of lower symmetry was looked for, except any that an order of spins or orbitals brings, so the crystal may be unstable against one.", "The hull is built from a list of measured and predicted phases of these elements, in the same method. Most of those were relaxed by a learned potential and then loosely by DFT, which in a few left the potential's cell as it was.", "In our tests the cohesive energies of 22 transition metals missed by 0.4 eV per atom on average, and a compound carries its elements' errors in proportion.", "The states at the Fermi level are averaged over about 0.1 eV.", "A label such as Sc1 counts that element's sites, in the structure's order.", "The formation energy is relative to hcp Sc (ferromagnetic in r²SCAN, unlike the real metal; the moments lower that metal by about 40 meV per Sc atom), fcc Pd (ferromagnetic in r²SCAN, unlike the real metal; the moments lower that metal by about 10 meV per Pd atom) and tetragonal In.", "Our list of phases has no other structure of this formula, so none was compared.", "r²SCAN can give a metal moments that are too large, or that the real one lacks, and can choose the wrong order."], "caution": "Some of these results are doubtful; see the notes after them.", "structure": {"cell": {"a": 3.266, "c": 15.975}, "sites": [["Sc", "2g", 0, 0, 0.1026], ["Sc", "2g", 0, 0, 0.3672], ["Pd", "1c", 0.5, 0.5, 0], ["In", "1d", 0.5, 0.5, 0.5], ["In", "2h", 0.5, 0.5, 0.2354]], "relaxed_in": "r²SCAN", "before_relaxation": {"source": "a calculated one from the Alexandria database", "space_group": "P4/mmm", "cell": {"a": 3.276, "c": 15.983}, "sites": [["Sc", "2g", 0, 0, 0.1055], ["Sc", "2g", 0, 0, 0.3687], ["Pd", "1c", 0.5, 0.5, 0], ["In", "1d", 0.5, 0.5, 0.5], ["In", "2h", 0.5, 0.5, 0.2372]]}}, "values": {"formation_energy_eV_per_atom": -0.634, "energy_above_hull_meV_per_atom": 38, "cohesive_energy_eV_per_atom": 4.06, "band_gap_eV": 0.0, "states_at_fermi_level_per_eV_per_atom": 0.62, "unenhanced_sommerfeld_coefficient_mJ_per_K2_per_mol_of_atoms": 1.46, "density_g_per_cm3": 6.15, "volume_Å3_per_atom": 21.3, "magnetic_order": "antiferromagnetic", "kind_of_order_is_decided_in_this_method": false, "net_moment_μB_per_formula_unit": 0.0, "dimensions_of_bonding": 3, "is_polar": false, "nearest_neighbours_Å": {"Sc–Pd": 2.83, "Sc–In": 3.13}, "neighbours": {"Sc1": "4 Pd at 2.83 Å, 4 In at 3.14 Å and 5 Sc (4 at 3.27 and 1 at 3.28 Å)", "Sc2": "8 In (4 at 3.13 and 4 at 3.14 Å) and 4 Sc at 3.27 Å [cuboctahedron]", "Pd": "8 Sc at 2.83 Å and 4 Pd at 3.27 Å", "In1": "8 Sc at 3.14 Å and 4 In at 3.27 Å [cuboctahedron]", "In2": "8 Sc (4 at 3.13 and 4 at 3.14 Å) and 4 In at 3.27 Å [cuboctahedron]"}, "shortest_distances_of_other_pairs_Å": {"Pd–In": 3.76}, "lowest_mixture_of_other_formulas": [{"formula": "Sc5Pd2In4", "space_group": "Pbam", "share_of_atoms": 0.688, "formation_energy_eV_per_atom": -0.746, "structure_is_by_analogy": true}, {"formula": "Sc2In", "space_group": "P6_3/mmc", "share_of_atoms": 0.188, "formation_energy_eV_per_atom": -0.477, "structure_is_from": "the Materials Project"}, {"formula": "ScIn", "space_group": "P4/mmm", "share_of_atoms": 0.125, "formation_energy_eV_per_atom": -0.556, "structure_is_from": "the Materials Project"}], "energy_above_that_mixture_meV_per_atom": 38}, "repeats": [{"of": "relaxation and ground state", "report": ["VASP relaxed Sc₄PdIn₃ again in r²SCAN, from our DFT code's structure but with its own starting spins, with VASP's own PAW files and energies of the elements. Our DFT code's values are in brackets.", "It has space group P4/mmm, with a = 3.277 Å (3.266 Å), c = 15.885 Å (15.975 Å), and no atom shifted by more than 0.004 Å within the cell.", "Formation energy: −0.636 eV per atom (−0.634).", "Volume: 21.33 Å³ per atom (21.30).", "Gap: 0.00 eV (0.00).", "Net moment: 0.00 μB per formula unit (0.00).", "Largest site moment: 0.35 μB (0.36).", "Magnetism: antiferromagnetic, with no net moment. Spins are parallel out to 3.28 Å, and opposed in all of the Sc2–Sc2 pairs at 4.21 Å and in none at 4.63 Å. The spins form alternating (001) layers, 4.2 to 11.7 Å apart. The moments within atomic spheres, whose radii are about 0.4 of each atom's shortest bond and so grow with it, are Sc2 ±0.35 μB.", "No state is clearly lower than this one, of those found from 13 collinear starts (one more did not converge). On the structure relaxed from parallel spins, rougher runs with fewer k-points give the states these energies in meV per magnetic atom, by the share of Sc2–Sc2 pairs that are opposed: none at 3.25 Å, all at 4.26 Å and none at 11.84 Å, −5.2; this order (none at 3.25 Å, all at 4.26 Å and all at 11.84 Å), −4.2; none at 3.25 Å, none at 4.26 Å and all at 11.84 Å, −1.1; parallel, 0. With each relaxed and with the full k-points, this state lies 4.9 meV per magnetic atom below parallel spins. The list leaves out further states, from +10.9 up. The atoms that count as magnetic here are half of the Sc."], "run_times": {"this_calculation": ["The learned potential PET-OMat, finite-difference Hessian to precondition DFT's relaxation, 4 runs: from 9 s (16 atoms) to 20 s (8 atoms) on 4 vCPUs, summing to 62 s."]}}], "notes_on_the_results": {"notes": ["The magnetic order is undecided, since the lowest states are too close to rank with confidence."]}, "run_times": {"relaxation_and_ground_state": ["The learned potential PET-MAD, first guess at the structure, which DFT may not use (8 atoms): 14 s on 4 vCPUs (AMD EPYC).", "Our DFT code, r²SCAN single point, 5 runs (8 atoms): from 9 s (50 k-points, spin-polarised) to 27 s (484 k-points, spin-polarised) on 4 vCPUs (AMD EPYC), summing to 79 s.", "Our DFT code, r²SCAN single point, 8 runs (spin-polarised): from 12 s (16 atoms, 144 k-points, light settings) to 56 s (32 atoms, 72 k-points, light settings) on 16 vCPUs (AMD EPYC), summing to 2.7 min.", "Our DFT code, r²SCAN relaxation, 2 runs (spin-polarised, 4 steps): 13 s (8 atoms, 256 k-points) and 26 s (16 atoms, 242 k-points) on 16 vCPUs (AMD EPYC).", "Our DFT code, r²SCAN single point, 4 runs (16 atoms, 144 k-points, spin-polarised, light settings): 20 to 25 s each on 16 vCPUs (AMD EPYC), summing to 88 s.", "Our DFT code, r²SCAN single point with band energies (16 atoms, 242 k-points, bands at 100 k-points, spin-polarised): 32 s on 16 vCPUs (AMD EPYC).", "Together these used 92 vCPU-minutes."]}}